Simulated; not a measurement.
{"defect": "Si in place of Ga", "passivant": "H", "place": "3.2 Å into the Al₀.₂₅Ga₀.₇₅N from interface 1, the metal face, (0001), of Al₀.₂₅Ga₀.₇₅N under SiO₂", "stack": "SiO₂ on the polar faces of Al₀.₂₅Ga₀.₇₅N", "series": ["H beside an impurity on one Ga site of Al₀.₂₅Ga₀.₇₅N (at Ga118) in a stack of SiO₂ on the polar faces of Al₀.₂₅Ga₀.₇₅N, by the impurity"], "model": "The clean cell has 266 atoms and is 11.5 × 11.5 Å in the plane. It repeats 12 Å of Al₀.₂₅Ga₀.₇₅N and 13 Å of amorphous SiO₂, with no vacuum. In the plane the Al₀.₂₅Ga₀.₇₅N has r²SCAN's lattice constant of GaN (a = 3.184 Å). About a quarter of each plane's cations are Al, at random, but its band edges are an ordered alloy's. The film is one small, fully bonded network of about 2.3 g/cm³, which stands in for the glass. Interface 1 has nine Ga–O and three Al–O bonds to the film. Interface 2 has seven N–Si and four N–Ga bonds to the film, with four Ga atoms in the film beside it. Both faces' bonding was chosen by counting electrons, to fill every bond and to offset the crystal's polarisation. The cell has one threefold Al atom and three threefold O atoms. The cell began with the bonds of a model of SiO₂ on the polar faces of GaN. That is one of 48 networks that were annealed by switching bonds under a model of springs, with six H atoms on chosen sorts of site. The learned potential PET-MAD relaxed the lowest, and r²SCAN chose among eight for a low energy, a clean gap, a small field in the channel and a usual density. The cell was aged until 47 anneals and pushes with PET-MAD proposed nothing that r²SCAN put 0.01 eV lower. r²SCAN then relaxed its atoms and its period. A real interface has many local structures, and this is only one.", "method": "Plane-wave PAW DFT in our DFT code, with waves that fade out about a cutoff of 510 eV and end at 561, the one k-point (¼, ¼, ¼) and 0.01 eV of Gaussian smearing. The meta-GGA r²SCAN and the screened hybrid HSE06 each relaxed all the atoms, at a fixed lattice. The learned potential PET-MAD, which knows no charge, relaxed 52 starts of the bare defect and 84 with the passivant, and proposed their forms. Rough neutral single points, and then the relaxed states' orbitals, suggested which charges could be stable with the Fermi level between about -0.3 and 4.0 eV on HSE06's scale below. No charge past ±4 was tried, nor past ±2 in a cell that differs from the clean one only by an O atom or an added H. r²SCAN relaxed the likeliest forms, and any that were built by rule, with the charge +3, +2, +1 or 0 when bare and +2, +1 or 0 with the passivant. In each charge that the bare defect or the passivated one held, it also relaxed any new form among the lowest two that another learned potential found from those forms and 32 or more distortions. For the bare and the passivated defect that search had two rounds, whose starts and forms are counted together, repeats included. The second had more and other distortions, and handed up to twice as many forms to r²SCAN. HSE06 relaxed the lowest of them, and further starts. Each charge's lowest state was then solved again with a free spin and a search for lower electronic states. A charge counts only if it stays at the defect, and its periodic images are removed by this study's own solution of Komsa and Pasquarello's model for layered dielectrics. The single points are only of the charges that HSE06 holds. So small a cell can't show a shallow level. A layer's band edges are calculated apart, in the same functional on a k-mesh, and lined up by the potential at its inner atoms. They are the bulk material's, and lack a thin layer's confinement, though a monolayer's are those of the lone sheet. A crystal's have r²SCAN's shift from spin–orbit coupling, which nothing else has, and a glass's lie in the tails of its bands. No energy has vibrations or temperature.", "known_errors": "Against 10 measured activation energies of H₂'s reaction with dangling bonds and of the H's loss, with zero-point terms, HSE06 was 0.35 eV off on average (16% of their size). That missed our marks, but beat predicting no change between like cases. The others' mean misses were: HISS 0.36 eV (17%), r²SCAN 0.39 eV (18%). At the Si and Ge of a channel, its barriers counted from H₂ in the gas were on average 0.33 eV too low (21%), and its energies to free an H atom 0.48 eV too high (18%). Some of the measured barriers count from H₂ dissolved in the oxide, which could move that first error by 0.1 eV (6%) either way. Those are all in Si, SiGe, SiC or SiO₂, and no other material's, passivant's or step's energy was checked. r²SCAN's anharmonic X–H stretches were on average 2.6% from 12 measured ones, some of them on free surfaces. That failed our check, as it did no better between like cases than predicting no change. Against 10 measured levels of dangling bonds at Si and SiC under SiO₂, HSE06 was 0.58 eV off on average (28% of the gap). That failed our check, as it did no better between like cases than predicting no change. On Si its +1/0 levels were on average 0.31 eV too low (28%), and its 0/−1 levels 0.13 eV too high (12%). On SiC those of a C adatom over a second-layer C, which may not be the measured centre, were 2.01 eV too high (62%). On the hollow site, which was tried afterwards, its +1/0 level was 0.43 eV too low (13%), and its 0/−1 level 0.92 eV too high (28%). Against 46 measured levels of main-group defects in bulk crystals, placed in the middle of such stacks' channels, HSE06 gave a value for 43, and was 0.13 eV off on average (7% of the gap). That missed our marks, but beat predicting no change between like cases. Against 24 measured levels of transition metals placed likewise, HSE06 was 0.18 eV off on average (13% of the gap). That passed our check. Against 9 measured levels in insulators, which are less surely assigned, HSE06 gave a value for 7, and was 0.54 eV off on average (8% of the insulator's calculated gap), mostly too low. That missed our marks, but beat predicting no change between like cases. Against 36 measured valence offsets at insulators, HSE06 was 0.73 eV off on average (36% of their size), mostly too low. That missed our marks, but beat predicting no change between like cases. HSE06's isotropic hyperfine couplings were a median of 22% from 9 measured ones. That missed our marks, but beat predicting no change between like cases. This stack's HSE06 barrier for holes from Al₀.₂₅Ga₀.₇₅N into amorphous SiO₂, at its (0001) face, is 2.27 eV (70%) under one laboratory's measurement. A 4×4 k-mesh moved r²SCAN's formation energies of seven defects by up to 0.03 eV (about 1%) in a stack on Si that is 12 Å wide, and a Si vacancy's by 0.18 eV (about 5%) in one of 11 Å. The search for forms had one round unless the method says two, and it can miss a lower one, above all in a glass. After one round, a harder search put some charge over 0.1 eV lower in r²SCAN in 18 of 70 random defects, by 0.55 eV on average (19% of those formation energies) and up to 1.3. After two, a third round did so in 8 of 50 others, by 0.47 eV on average (23% of those formation energies) and up to 1.0. A state with fewer than two unpaired electrons had our DFT code's light search for lower electronic states, and its standard one lowered none of 180 such states. In 139 defects, VASP's r²SCAN levels on the same structures differed by 0.02 eV on average (0.8% of the first layer's HSE06 gap). In 73 cases drawn at random, a wider search from another seed found a passivated form over 0.1 eV lower in r²SCAN for 21, by up to 3.44 eV (74% of its binding energy). In 69 cases, VASP's r²SCAN binding energy on the same structures differed by 0.03 eV on average (0.5%).", "notes": ["The lone interstitial: In HSE06's charge +1 it brings the new bonds N14–Ga59, Al30–O166 and N74–H267. In HSE06's charge −1 it brings the new bonds Al53–H267, Al56–H267 and Ga58–H267.", "Bare: None of the other charges that were tried gave HSE06 a deep level in that range. This cell can't show a shallow level.", "With the passivant: In HSE06 these atoms have left their sites in the clean stack, by up to 1.9 Å: in charge 0, Ga149. The energies and levels of such a charge include that rearrangement.", "With the passivant: In HSE06's charge 0 one of the stack's own H atoms has left its bond (Ga149–H155), which makes another defect. Its energy and levels include that reaction.", "With the passivant: In charge +1 it lies 2.2 Å into the Al₀.₂₅Ga₀.₇₅N from interface 1, the metal face, (0001), of Al₀.₂₅Ga₀.₇₅N under SiO₂."], "conventions": "Edges, levels and orbitals count from each functional's own valence edge of Al₀.₂₅Ga₀.₇₅N, where that layer comes nearest to the bare defect, though a lone interstitial inside that layer counts from the edge at its own place. A built-in field makes that edge vary with depth, which moves any energy that changes the charge. A binding energy is what it takes to remove the passivant, and a reaction energy is negative where passivation gives energy off. An energy at an edge or at mid-gap has the Fermi level there in Al₀.₂₅Ga₀.₇₅N, and each defect in its lowest held charge. Atoms keep their numbers in the clean stack, added ones follow those, and z runs across the layers. Each near atom is at its periodic image nearest the defect, so a bond may cross the cell's edge. An IAO charge is an atom's charge in our DFT code's intrinsic atomic orbitals.", "band_edges_eV": {"HSE06": {"Al₀.₂₅Ga₀.₇₅N": {"valence": 0.0, "conduction": 3.72}, "amorphous SiO₂": {"valence": -0.94, "conduction": 6.54}}, "HISS": {"Al₀.₂₅Ga₀.₇₅N": {"valence": 0.0, "conduction": 4.6}, "amorphous SiO₂": {"valence": -1.21, "conduction": 7.33}}, "TASK": {"Al₀.₂₅Ga₀.₇₅N": {"valence": 0.0, "conduction": 3.68}, "amorphous SiO₂": {"valence": -0.84, "conduction": 7.66}}, "r²SCAN": {"Al₀.₂₅Ga₀.₇₅N": {"valence": 0.0, "conduction": 2.9}, "amorphous SiO₂": {"valence": -0.69, "conduction": 5.67}}, "G₀W₀ from HSE06, in the bulk crystal, on HSE06's scale, with no like correction to the defect's levels": {"known_error": "G₀W₀'s edges aren't shown to be better than the hybrids'. It has no vertex terms or vibrations, its gap of Si is 1.41 eV, or 26% over the 1.12 measured at room temperature, and a start from r²SCAN made seven crystals' gaps 6 to 15% narrower.", "Al₀.₂₅Ga₀.₇₅N": {"valence": -0.83, "conduction": 3.65}}}, "binding_energy_eV": {"against a free H atom": {"with both in charge +1": {"HSE06": 1.08, "r²SCAN": 1.17}, "at the valence edge": {"HSE06": 3.37, "HISS": 3.74, "r²SCAN": 2.79}, "at the conduction edge": {"HSE06": 2.26, "HISS": 2.65, "r²SCAN": 2.05}}, "against interstitial H, as found at one place 4.8 Å into the Al₀.₂₅Ga₀.₇₅N": {"at the valence edge, where HSE06 gives that the charge +1": {"HSE06": 0.02, "r²SCAN": -0.01}, "at mid-gap, where HSE06 gives that the charge +1": {"HSE06": 0.02, "r²SCAN": -0.01}, "at the conduction edge, where HSE06 gives that the charge −1": {"HSE06": 1.1, "r²SCAN": 1.04}}}, "effect on the gap of Al₀.₂₅Ga₀.₇₅N": {"bare, it has the charge +1 across the gap, as a fixed charge or an ionised donor; with the passivant, it has a deep level in the gap": ["HSE06", "HISS", "TASK", "r²SCAN"]}, "lowest_held_charges_as_the_Fermi_level_rises_through_that_gap": {"bare": {"HSE06": ["+1"], "HISS": ["+1"], "TASK": ["+1"], "r²SCAN": ["+1"]}, "passivated": {"HSE06": ["+2", "+1", "0"], "HISS": ["+2", "+1", "0"], "TASK": ["+2", "+1", "0"], "r²SCAN": ["+2", "+1", "0"]}}, "charge_transition_levels_eV": {"bare": "No deep level was found.", "passivated": {"+2/+1": {"HSE06": 2.29, "HISS": 2.75, "TASK": 1.7, "r²SCAN": 1.62}, "+1/0": {"HSE06": 2.54, "HISS": 2.94, "TASK": 2.24, "r²SCAN": 2.02}}}, "agreement_of_the_functionals": {"spread_of_the_binding_energy_at_mid-gap": "0.17 eV, or 11% of HSE06's binding energy", "all_give_the_reaction_with_the_elements_one_sign": true}, "bare_at_mid-gap_in_HSE06": [{"charge": "+1", "net_spin_moment_mu_B": 0, "atoms": [{"atom": "Si267", "bonds_angstrom": {"N133": 1.764, "N102": 1.791, "N101": 1.791, "N104": 1.801}, "bond_angles_degrees": [108.3, 108.8, 109.0, 109.7, 110.3, 110.7], "iao_charge": 1.43}], "new_bonds_angstrom": {"N101–Si267": 1.79, "N102–Si267": 1.79, "N104–Si267": 1.8, "N133–Si267": 1.76}, "largest_move_of_a_host_atom_angstrom": {"within 5 Å": 0.25, "beyond": 0.07}, "included_correction_for_periodic_images_eV": 0.09}], "passivated_in_HSE06": [{"charge": "+2", "net_spin_moment_mu_B": 0, "atoms": [{"atom": "Si267", "bonds_angstrom": {"N102": 1.767, "N101": 1.769, "N104": 1.789, "N133": 1.801}, "bond_angles_degrees": [105.3, 105.5, 110.0, 111.6, 111.7, 112.3], "iao_charge": 1.45}, {"atom": "H268", "bonds_angstrom": {"N133": 1.017}, "iao_charge": 0.28}, {"atom": "N133", "bonds_angstrom": {"H268": 1.017, "Si267": 1.801, "Ga147": 2.041, "Ga146": 2.044}, "bond_angles_degrees": [99.3, 103.8, 108.3, 112.5, 114.5, 116.5], "iao_charge": -0.85, "iao_charge_in_the_clean_stack": -0.86}, {"atom": "Ga149", "bonds_angstrom": {"H155": 1.55, "N123": 1.938, "O152": 1.993, "N135": 2.099}, "bond_angles_degrees": [77.6, 98.7, 99.4, 102.5, 125.0, 157.6], "iao_charge": 0.79, "iao_charge_in_the_clean_stack": 0.67}], "new_bonds_angstrom": {"N101–Si267": 1.77, "N102–Si267": 1.77, "N104–Si267": 1.79, "N133–Si267": 1.8, "N133–H268": 1.02, "Ga149–O152": 1.99}, "broken_bonds_angstrom": {"N133–Ga149": 3.27}, "largest_move_of_a_host_atom_angstrom": {"within 5 Å": 1.66, "beyond": 0.34}, "included_correction_for_periodic_images_eV": 0.38, "near_atoms_angstrom": {"N133": [-0.53, -0.21, 0.74], "H268": [0.38, 0.15, 1.04], "Si267": [-0.43, -0.18, -1.06], "N104": [1.22, 0.31, -1.57], "N102": [-1.65, 0.98, -1.58], "N101": [-0.83, -1.82, -1.57], "Ga147": [-1.73, 1.2, 1.6], "Ga146": [-0.8, -2.07, 1.54], "Ga120": [1.87, 2.1, -0.87], "N135": [1.97, 2.06, 1.2], "N123": [2.92, -0.91, 0.75], "Ga149": [2.36, 0.26, 2.19], "Ga119": [-1.19, 2.88, -1.06], "Al116": [-3.45, 0.6, -0.92], "Al113": [-2.58, -2.44, -0.95], "O241": [-1.23, 3.34], "O152": [1.99, -1.56, 2.93], "Ga89": [1.4, 0.35, -3.61], "Ga87": [-1.7, 1.11, -3.61], "Ga86": [-0.8, -1.92, -3.59], "H155": [3.29, 0.8, 3.31]}}, {"charge": "+1", "net_spin_moment_mu_B": 1, "atoms": [{"atom": "Si267", "bonds_angstrom": {"N102": 1.773, "N101": 1.775, "N104": 1.787, "N133": 1.791}, "bond_angles_degrees": [105.0, 105.2, 110.7, 111.4, 111.7, 112.4], "iao_charge": 1.45}, {"atom": "H268", "bonds_angstrom": {"N133": 1.024}, "iao_charge": 0.28}, {"atom": "Ga149", "bonds_angstrom": {"H155": 1.728, "N123": 2.009, "O152": 2.224, "N135": 2.284}, "bond_angles_degrees": [75.0, 82.7, 86.7, 97.8, 101.3, 171.7], "iao_charge": 0.55, "iao_charge_in_the_clean_stack": 0.67}, {"atom": "N133", "bonds_angstrom": {"H268": 1.024, "Si267": 1.791, "Ga147": 2.027, "Ga146": 2.036}, "bond_angles_degrees": [98.4, 103.2, 107.1, 113.1, 115.2, 117.0], "iao_charge": -0.86, "iao_charge_in_the_clean_stack": -0.86}], "new_bonds_angstrom": {"N101–Si267": 1.77, "N102–Si267": 1.77, "N104–Si267": 1.79, "N133–Si267": 1.79, "N133–H268": 1.02, "Al141–H155": 1.78, "Ga149–O152": 2.22}, "broken_bonds_angstrom": {"N133–Ga149": 3.16}, "largest_move_of_a_host_atom_angstrom": {"within 5 Å": 2.22, "beyond": 0.15}, "hirshfeld_spins": {"Ga149": 0.49, "N135": 0.12}, "hyperfine_couplings_MHz": [{"atom": "Ga149", "isotope": "Ga-69", "isotropic": 4864.7, "principal_values": [4783.9, 4801.0, 5009.3]}, {"atom": "N135", "isotope": "N-14", "isotropic": 62.6, "principal_values": [56.7, 56.9, 74.3]}, {"atom": "O152", "isotope": "O-17", "isotropic": -32.8, "principal_values": [-55.0, -21.8, -21.7]}, {"atom": "Al141", "isotope": "Al-27", "isotropic": 18.5, "principal_values": [12.8, 13.8, 28.8]}], "localised_orbitals": [{"eV": 1.52, "spin": "up", "filling": 1.0, "share_on_the_near_atoms": 0.71, "largest_shares": {"Ga149": 0.41, "N135": 0.13, "H268": 0.07, "O152": 0.07}}, {"eV": 3.43, "spin": "down", "filling": 0.0, "share_on_the_near_atoms": 0.64, "largest_shares": {"Ga149": 0.36, "N135": 0.11, "H268": 0.07, "H155": 0.07}}], "included_correction_for_periodic_images_eV": 0.09}, {"charge": "0", "net_spin_moment_mu_B": 0, "atoms": [{"atom": "Si267", "bonds_angstrom": {"N101": 1.779, "N104": 1.78, "N102": 1.784, "N133": 1.795}, "bond_angles_degrees": [106.2, 106.5, 109.5, 110.9, 111.6, 111.8]}, {"atom": "H268", "bonds_angstrom": {"N133": 1.029}, "iao_charge": 0.33}, {"atom": "N123", "bonds_angstrom": {"Al141": 1.817, "Ga108": 1.836, "Ga148": 1.875}, "bond_angles_degrees": [110.1, 113.1, 114.4], "iao_charge_in_the_clean_stack": -0.94}, {"atom": "Ga149", "bonds_angstrom": {"O152": 2.194}, "iao_charge": 0.41, "iao_charge_in_the_clean_stack": 0.67}, {"atom": "N133", "bonds_angstrom": {"H268": 1.029, "Si267": 1.795, "Ga147": 2.031, "Ga146": 2.04}, "bond_angles_degrees": [103.0, 105.6, 106.2, 111.3, 114.4, 115.0], "iao_charge": -0.87, "iao_charge_in_the_clean_stack": -0.86}, {"atom": "N135", "bonds_angstrom": {"Ga142": 1.854, "Ga150": 1.858, "Ga120": 1.901}, "bond_angles_degrees": [104.1, 107.5, 120.5], "iao_charge": -0.9, "iao_charge_in_the_clean_stack": -0.84}, {"atom": "Ga137", "bonds_angstrom": {"N124": 1.877, "N132": 1.898, "N121": 1.915}, "bond_angles_degrees": [110.7, 113.9, 120.2], "iao_charge_in_the_clean_stack": 0.98}, {"atom": "O151", "bonds_angstrom": {"Si191": 1.616, "Ga140": 1.877}, "bond_angles_degrees": [135.9], "iao_charge": -0.85}], "new_bonds_angstrom": {"N101–Si267": 1.78, "N102–Si267": 1.78, "N104–Si267": 1.78, "N133–Si267": 1.8, "N133–H268": 1.03, "Al141–H155": 1.62, "Ga149–O152": 2.19}, "broken_bonds_angstrom": {"N123–Ga149": 2.71, "N133–Ga149": 3.95, "N135–Ga149": 3.13, "Ga137–O151": 2.62, "Ga142–O154": 2.69, "Ga149–H155": 1.99}, "largest_move_of_a_host_atom_angstrom": {"within 5 Å": 2.97, "beyond": 0.41}, "localised_orbitals": [{"eV": 0.68, "spin": "both", "filling": 1.0, "share_on_the_near_atoms": 0.68, "largest_shares": {"N123": 0.4, "N135": 0.22}}, {"eV": 1.42, "spin": "both", "filling": 1.0, "share_on_the_near_atoms": 0.63, "largest_shares": {"Ga149": 0.44, "H155": 0.14, "N135": 0.1, "N123": 0.07}}], "included_correction_for_periodic_images_eV": 0.0}], "hydrogen's_vibrations_in_r²SCAN": {"charge": "+2", "stretches_with_only_that_bond's_atoms_moving_per_cm": [{"bond": "N133–H268", "length_angstrom": 1.02, "with_H": {"harmonic": 3417, "anharmonic_fundamental": 3248}, "with_D": {"harmonic": 2497, "anharmonic_fundamental": 2406}}], "harmonic_modes_of_its_H_with_all_other_atoms_held_per_cm": [751, 946, 3312], "their_zero_point_energy_eV": {"H": 0.311, "D": 0.22}}, "higher_forms_with_the_passivant": {"charge +2": {"HSE06": [{"eV_higher": 0.16, "net_spin_moment_mu_B": 0, "new_bonds_angstrom": {"N101–Si267": 1.77, "N102–Si267": 1.76, "N104–Si267": 1.79, "N133–Si267": 1.8, "N133–H268": 1.01}, "broken_bonds_angstrom": {"N133–Ga149": 3.13}}], "r²SCAN": [{"eV_higher": 0.13, "net_spin_moment_mu_B": 0, "new_bonds_angstrom": {"N101–Si267": 1.77, "N102–Si267": 1.77, "N104–Si267": 1.79, "N133–Si267": 1.8, "N133–H268": 1.02}, "broken_bonds_angstrom": {"N133–Ga149": 3.1}}, {"eV_higher": 0.43, "net_spin_moment_mu_B": 0, "new_bonds_angstrom": {"N101–Si267": 1.78, "N102–Si267": 1.82, "N102–H268": 1.02, "N104–Si267": 1.79, "N133–Si267": 1.74}, "broken_bonds_angstrom": {"Ga87–N102": 2.97}}, {"eV_higher": 0.46, "net_spin_moment_mu_B": 0, "new_bonds_angstrom": {"N101–Si267": 1.78, "N102–Si267": 1.78, "N104–Si267": 1.82, "N104–H268": 1.02, "N133–Si267": 1.74}, "broken_bonds_angstrom": {"Ga89–N104": 2.88}}, {"eV_higher": 0.51, "net_spin_moment_mu_B": 0, "new_bonds_angstrom": {"N101–Si267": 1.8, "N102–Si267": 1.79, "N103–H268": 1.01, "N104–Si267": 1.8, "Ga107–H268": 1.92, "N133–Si267": 1.77}, "broken_bonds_angstrom": {"N103–Ga107": 2.89}}, {"eV_higher": 0.56, "net_spin_moment_mu_B": 0, "new_bonds_angstrom": {"N101–Si267": 1.76, "N102–Si267": 1.77, "N104–Si267": 1.81, "N104–H268": 1.02, "N133–Si267": 1.76}, "broken_bonds_angstrom": {"N104–Ga120": 2.86}}, {"eV_higher": 0.67, "net_spin_moment_mu_B": 0, "new_bonds_angstrom": {"N101–Si267": 1.81, "N101–H268": 1.02, "N102–Si267": 1.76, "N104–Si267": 1.79, "Ga115–H268": 1.92, "N133–Si267": 1.76}, "broken_bonds_angstrom": {"N101–Ga115": 2.87}}, {"eV_higher": 0.83, "net_spin_moment_mu_B": 0, "new_bonds_angstrom": {"N101–Si267": 1.78, "N102–Si267": 1.76, "N104–Si267": 1.82, "N104–H268": 1.03, "Ga108–H268": 1.9, "N133–Si267": 1.76}, "broken_bonds_angstrom": {"N104–Ga108": 2.64}}, {"eV_higher": 1.02, "net_spin_moment_mu_B": 0, "new_bonds_angstrom": {"N101–Si267": 1.78, "N102–Si267": 1.77, "N104–Si267": 1.83, "N104–H268": 1.03, "N133–Si267": 1.75}, "broken_bonds_angstrom": {"N104–Ga120": 2.59}}]}, "charge +1": {"r²SCAN": [{"eV_higher": 1.28, "net_spin_moment_mu_B": 1, "new_bonds_angstrom": {"N101–Si267": 1.76, "N102–Si267": 1.78, "N104–Si267": 1.77, "N104–H268": 1.07, "Ga120–H268": 1.81, "N133–Si267": 1.76}, "broken_bonds_angstrom": {"N104–Ga120": 2.88}}, {"eV_higher": 1.71, "net_spin_moment_mu_B": 1, "new_bonds_angstrom": {"N101–Si267": 1.79, "N102–Si267": 1.79, "N104–Si267": 1.78, "Ga120–H268": 1.87, "N133–Si267": 1.77}}, {"eV_higher": 1.75, "net_spin_moment_mu_B": 1, "new_bonds_angstrom": {"Al88–H268": 1.93, "N101–Si267": 1.8, "N102–Si267": 1.79, "N104–Si267": 1.81, "N133–Si267": 1.77}}, {"eV_higher": 1.81, "net_spin_moment_mu_B": 1, "new_bonds_angstrom": {"N101–Si267": 1.81, "N102–Si267": 1.81, "N104–Si267": 1.82, "N133–Si267": 1.78}}]}, "charge 0": {"r²SCAN": [{"eV_higher": 0.77, "net_spin_moment_mu_B": 0, "new_bonds_angstrom": {"N101–Si267": 1.79, "N102–Si267": 1.8, "N104–Si267": 1.74, "Ga108–H268": 1.84, "Ga120–H268": 1.65, "N133–Si267": 1.78}}, {"eV_higher": 0.8, "net_spin_moment_mu_B": 0, "new_bonds_angstrom": {"Ga86–H268": 1.86, "Al88–H268": 1.79, "Ga89–H268": 1.8, "N101–Si267": 1.79, "N102–Si267": 1.8, "N104–Si267": 1.8, "N133–Si267": 1.77}}, {"eV_higher": 0.84, "net_spin_moment_mu_B": 0, "new_bonds_angstrom": {"N101–Si267": 1.84, "N102–Si267": 1.97, "N104–Si267": 1.86, "Ga108–H268": 1.93, "Ga115–H268": 1.95, "N133–Si267": 1.8, "Si267–H268": 1.57}}, {"eV_higher": 2.44, "net_spin_moment_mu_B": 0, "new_bonds_angstrom": {"N101–Si267": 1.82, "N101–H268": 1.02, "N102–Si267": 1.77, "N104–Si267": 1.79, "Ga115–H268": 1.92, "N133–Si267": 1.74}, "broken_bonds_angstrom": {"N101–Ga115": 2.88, "N121–Ga142": 2.36, "N126–Ga142": 2.36, "Ga137–O151": 2.56, "Ga142–O154": 2.71}}]}}, "run_times": ["r²SCAN relaxation in our DFT code, 31 runs (266 to 267 atoms): 43 to 1,162 s each on 16 vCPUs (AMD EPYC, AMD EPYC 9755, Intel Xeon).", "search of the defect's forms with the learned potential PET-MAD, 6 runs (266 to 267 atoms): 173 to 576 s each on 16 vCPUs (AMD EPYC, Intel Xeon).", "r²SCAN single point with a search for lower states in our DFT code, 6 runs (266 to 267 atoms): 136 to 438 s each on 16 vCPUs (AMD EPYC, Intel Xeon).", "r²SCAN rough single points on the proposed forms in our DFT code, 16 runs (266 to 267 atoms): 43 to 257 s each on 16 vCPUs (AMD EPYC, AMD EPYC 9755, AMD EPYC 9R45, Intel Xeon 6975P-C).", "r²SCAN relaxation in our DFT code, 38 runs (266 to 267 atoms): 11 to 34 s each on one H100.", "relaxations with a learned potential, and not DFT, 15 runs (266 to 267 atoms): 6 to 18 s each on one shared H100.", "r²SCAN single point with a search for lower states in our DFT code, 7 runs (266 to 267 atoms): 13 to 26 s each on one H100.", "HSE06 relaxation in our DFT code, 9 runs (266 to 267 atoms): 16 to 57 s each on one H100.", "HSE06 single point with a search for lower states in our DFT code (266 atoms): 35 s on one H200.", "HSE06 single point with a search for lower states in our DFT code, 4 runs (266 to 267 atoms): 37 to 57 s each on one H100.", "HISS single point with a search for lower states in our DFT code, 5 runs (266 to 267 atoms): 54 to 80 s each on one H100.", "TASK single point with a search for lower states in our DFT code, 4 runs (266 to 267 atoms): 13 to 20 s each on one H100.", "TASK single point with a search for lower states in our DFT code (266 atoms): 122 s on 16 vCPUs (AMD EPYC).", "r²SCAN displacements of hydrogen in our DFT code (267 atoms): 626 s on 16 vCPUs (Intel Xeon 6975P-C).", "HSE06 relaxation in our DFT code, 4 runs (267 atoms): 410 to 878 s each on 16 vCPUs (AMD EPYC, Intel Xeon).", "HSE06 relaxation in our DFT code, 2 runs (267 atoms): 475 to 839 s each on 32 vCPUs (Intel Xeon).", "HSE06 single point with a search for lower states in our DFT code, 3 runs (267 atoms): 750 to 1,305 s each on 32 vCPUs (AMD EPYC, Intel Xeon)."]}